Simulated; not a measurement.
{"formula": "Cu2FeSn3S8", "space_group": "R-3m", "property": "electric field gradients and quadrupole couplings", "method": {"name": "r²SCAN", "program": "dft", "known_error": "These runs use the DFT code's usual PAW data, as the ground state did."}, "notes": ["The gradients are for atoms at rest. Vzz is the tensor's principal value of largest size. A coupling is the size of eQVzz/h, for the isotope's tabulated quadrupole moment Q (Stone, IAEA, INDC(NDS)-0833, 2021). A site's number counts its element's sites in the structure's order.", "Spin–orbit coupling is left out, which can move the gradients at and beside Sn. In our tests it moved some heavy elements' by next to nothing, and Bi's in Bi₂Se₃ by over half.", "The remaining notes are on the crystal's structure and ground state.", "A non-collinear magnetic order, of which none was calculated, may be lower.", "r²SCAN can give a metal moments that are too large, or that the real one lacks, and can choose the wrong order."], "caution": "Some of these results are doubtful; see the notes after them.", "structure": {"cell": {"a": 7.367, "c": 17.865}, "sites": [["Cu", "6c", 0, 0, 0.3855], ["Fe", "3a", 0, 0, 0], ["Sn", "9d", 0.5, 0, 0.5], ["S", "6c", 0, 0, 0.2515], ["S", "18h", 0.1584, 0.8416, 0.0823]], "relaxed_in": "r²SCAN", "starting_structure": "a calculated one from the Materials Project"}, "values": {"sites": {"Cu": {"Vzz_1e21_V_per_m2": 0.43, "asymmetry": 0.8, "Vzz_axis": "along c (towards a neighbouring S)", "isotope": "63Cu", "quadrupole_coupling_size_MHz": 2.31, "highest_NQR_line_MHz": 1.27}, "Fe": {"Vzz_1e21_V_per_m2": 16.1, "asymmetry": 0.15}, "Sn": {"Vzz_1e21_V_per_m2": 5.29, "asymmetry": 0.2}, "S1": {"Vzz_1e21_V_per_m2": -0.83, "asymmetry": 0.69, "isotope": "33S", "quadrupole_coupling_size_MHz": 1.4, "highest_NQR_line_MHz": 0.751}, "S2": {"Vzz_1e21_V_per_m2": -6.94, "asymmetry": 0.24, "isotope": "33S", "quadrupole_coupling_size_MHz": 11.6, "highest_NQR_line_MHz": 5.88}}}, "ground_state": {"method": "r²SCAN", "program": "dft", "energy_above_hull_meV_per_atom": 6, "magnetic_order": "antiferromagnetic"}, "notes_on_the_results": {"notes": ["At Fe, Sn, S1 and S2, a coarser mesh of k-points may change the gradient by up to a quarter, or by 0.04 × 10²¹ V/m² where it is small.", "The gradients are those of the magnetic state, whose order, uneven filling of the orbitals or slight distortion can give a site a gradient or an asymmetry that the structure's symmetry forbids. Where it makes a site's atoms differ, the largest is given. Vzz runs from +3.73 to +5.29 at Sn and from −6.94 to −6.62 at S2. An NQR line leaves out the hyperfine field of that order, which would split it.", "The remaining notes are on the crystal's structure and ground state.", "In its magnetic order, a distortion shifts atoms by up to 0.02 Å, which is averaged out in the structure that is given.", "The ground state's bands, in r²SCAN, touch or overlap only slightly, and that functional can close a real gap."]}, "run_times": {"this_property": ["r²SCAN single point with electric field gradients (28 atoms, 192 k-points, spin-polarised): 8.8 min on 16 vCPUs (Intel Xeon).", "r²SCAN single point with electric field gradients on a coarser k-mesh as a check (28 atoms, 108 k-points, spin-polarised): 3.0 min on 16 vCPUs (Intel Xeon).", "Together these used 3.1 vCPU-hours."]}}